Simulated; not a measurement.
{"formula": "ZnScInTe3", "space_group": "Cmcm", "property": "electric field gradients and quadrupole couplings", "method": {"name": "r²SCAN+rVV10", "program": "dft", "known_error": "In our tests on 74 crystals, 83 quadrupole couplings of various elements lay typically 10% from the measured ones, and within 25% four times in five, though small ones can be far off."}, "notes": ["The gradients are for atoms at rest. Vzz is the tensor's principal value of largest size. A coupling is the size of eQVzz/h, for the isotope's tabulated quadrupole moment Q (Stone, IAEA, INDC(NDS)-0833, 2021). A site's number counts its element's sites in the structure's order.", "Spin–orbit coupling is left out, which can move the gradients at and beside In and Te. In our tests it moved some heavy elements' by next to nothing, and Bi's in Bi₂Se₃ by over half.", "The remaining notes are on the crystal's structure and ground state.", "Without spin–orbit coupling, a narrow gap in r²SCAN+rVV10 of a compound of Sb, Te, Hg or Tl can be too wide as well as too narrow."], "caution": "Some of these results are doubtful; see the notes after them.", "values": {"sites": {"Zn": {"Vzz_1e21_V_per_m2": 1.53, "asymmetry": 0.97, "isotope": "67Zn", "quadrupole_coupling_size_MHz": 4.5, "highest_NQR_line_MHz": 1.2}, "Sc": {"Vzz_1e21_V_per_m2": 1.62, "asymmetry": 0.52, "isotope": "45Sc", "quadrupole_coupling_size_MHz": 8.64, "highest_NQR_line_MHz": 1.8}, "In": {"Vzz_1e21_V_per_m2": -1.67, "asymmetry": 0.08, "Vzz_axis": "along a", "isotope": "115In", "quadrupole_coupling_size_MHz": 31.2, "highest_NQR_line_MHz": 5.2}, "Te1": {"Vzz_1e21_V_per_m2": -12.4, "asymmetry": 0.57}, "Te2": {"Vzz_1e21_V_per_m2": 14.6, "asymmetry": 0.09}}}, "structure": {"cell": {"a": 4.195, "b": 14.911, "c": 11.025}, "sites": [["Zn", "4c", 0, 0.4647, 0.25], ["Sc", "4a", 0, 0, 0], ["In", "4c", 0, 0.7577, 0.25], ["Te", "4c", 0, 0.0752, 0.25], ["Te", "8f", 0, 0.3662, 0.0532]], "relaxed_in": "r²SCAN+rVV10", "starting_structure": "a calculated one from the Open Quantum Materials Database"}, "ground_state": {"method": "r²SCAN+rVV10", "program": "dft", "energy_above_hull_meV_per_atom": 40, "magnetic_order": "none"}, "notes_on_the_results": {"notes": ["By Löwdin's projections, In's p orbital along the axis of Vzz holds 0.38 electrons, and the two across it 0.37 each on average. These counts move charge from anions to cations, so they compare only between sites with like neighbours, and to about 0.03 electron. In our tests an imbalance of under 0.2 electron followed the gradient poorly.", "Where the asymmetry is near 1, Vzz's sign and axis say little."]}, "run_times": {"this_property": ["r²SCAN+rVV10 single point with electric field gradients (12 atoms, 120 k-points): 27 s on 4 vCPUs (AMD EPYC).", "r²SCAN+rVV10 single point (12 atoms, 120 k-points): 37 s on 4 vCPUs (AMD EPYC).", "Together these used 4.3 vCPU-minutes."]}}